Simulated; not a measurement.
{"material": "amorphous SiO₂/largely crystalline HfO₂ with an oxide layer of 75% Ga and 25% Sm", "family": "dipole layers between amorphous silica and largely crystalline hafnia", "design": {"dopant": "Ga", "codopant": "Sm", "share": 25}, "added_cations_1e14_per_cm2": {"Ga": 5.44, "Sm": 1.81}, "method": "Learned potentials made this structure. NEP89 quenched the two films, and PET-MAD relaxed them, and then, with every mass set to 25 u, melted the middle of the stack at 5000 K, held it at 3200 K for 4.5 ps, cooled it to 1400 K in 9 ps and then to 100 K, and relaxed it. r²SCAN in our DFT code at 500 eV (PAW, Γ point, dipole correction) then relaxed it for up to 12 steps, towards 0.12 eV/Å. Atoms tagged 0 stayed where the potentials put them, and those tagged 2 moved as one body. The undoped stacks' and crystalline oxides' values were calculated beforehand in our DFT code, with the same PAW files. A threshold shift is the vacuum step of a blank, which is the same stack with a layer of HfO₂, less this stack's. The learned potential is poor for open 4f shells, so it melted Y in place of Sm, and only the DFT relaxation tells the two apart. There Sm is trivalent, with its 4f electrons held in the core, so their levels are left out of the gap.", "check_against_measurements": "This method missed its check: for six elements, differences between mean shifts were 0.32 V off, where 0.25 was allowed and predicting no change gives 0.44. That supports a large change's direction, and not its size. The other quantities are unchecked. No measured shift was compared for Ga. No measured shift was compared for Sm.", "limits": "There is no silicon channel, gate metal or fixed charge, and the layer was put at the interface by hand. The potentials have no explicit long-range electrostatics. PET-MAD's energies favour large dipoles more than r²SCAN's do, so it probably exaggerates differences between layers. The slab's free faces can set its gap. The melt's height is fixed by an assumed volume for each oxide, which the added thickness mostly repeats.", "note": "This is one small glass. Its step scatters from glass to glass by 0.6 to 1.2 V, depending on the layer, so only the mean of many is a prediction. A state's shares are as our DFT code divides it among the atoms, and another division would give other shares.", "caution": "Some of these results are doubtful; see the notes after them.", "zero_of_the_shifts": "The blank only adds HfO₂ to HfO₂, which should shift nothing, yet its vacuum step lies 0.26 ± 0.05 V from that of the stack with no layer, for an unknown cause. So the zero of these shifts is unsure by about that much, and those from the blank were mostly more negative than the measured ones. This layer's mean shift is negative from the blank and positive from the stack with no layer, so the calculation doesn't show which way it moves a threshold.", "threshold_shift_of_all_cells_V": {"mean": -0.118, "standard_error": 0.086, "cells": 127, "mean_from_the_stack_with_no_layer": 0.145}, "r2SCAN": {"vacuum_step_hafnia_less_silica_eV": -0.227, "slab_gap_eV": 3.638, "highest_filled_state_shares": {"O": 0.95, "Si": 0.0, "Hf": 0.05, "Ga": 0.0, "Sm": 0.0}, "lowest_empty_state_shares": {"O": 0.43, "Si": 0.07, "Hf": 0.01, "Ga": 0.02, "Sm": 0.47}, "threshold_shift_V": -0.918, "largest_force_left_eV_per_angstrom": 0.175, "dopants": {"Ga": {"effective_coordination_number": 4.38, "oxygen_bond_angstrom": 1.879, "share_of_its_oxygens_on_Si": 0.29, "share_of_its_oxygens_on_Hf": 0.71}, "Sm": {"effective_coordination_number": 5.2, "oxygen_bond_angstrom": 2.394, "share_of_its_oxygens_on_Si": 0.67, "share_of_its_oxygens_on_Hf": 0.42}}, "Si_O_Si_bridges": 41, "oxygens_on_one_Si": 13, "O_O_bonds": 0}, "structure_from_the_learned_potentials": {"cell_angstrom": [10.5, 10.5, 29.0], "elements": "O O O O O O O O O Si O O Si Si O Si Si Si O O O O O O O Si O O O O O Si O O O O O O O O O O Si Si Si O Si O O O Si O O O Si Si O O Si Si Si O Si O Si Si O O Si O Si Si O Hf O O Hf Hf Hf O O Hf Hf O O O O Hf O O O O Hf Hf Hf Hf Hf O O O O Hf Hf O O O Hf O Hf O O O Hf Hf O O Hf O O Hf O Hf O O O Hf Hf O O O O O O Hf O O O O O O O O O O O O O O Ga Ga Ga Ga Sm Ga O O O O Sm O O Ga O O", "tags": "01101110110101000101001000100111001000011100110111111101000100000100111121112212122111121122111111222112222212221121222222121221111122122212111111111111111111111111", "positions_angstrom": [[2.528, 2.356, 8.003], [3.054, 8.668, 10.807], [9.181, 0.788, 10.568], [9.384, 2.866, 5.73], [2.296, 6.03, 13.549], [2.389, 6.156, 10.897], [8.822, 8.457, 13.455], [5.701, 1.542, 8.388], [5.477, 1.74, 10.948], [2.913, 7.338, 9.927], [9.777, 0.232, 6.0], [0.401, 7.348, 12.258], [1.121, 2.605, 8.777], [8.929, 1.768, 11.833], [4.651, 5.591, 5.46], [5.046, 5.304, 8.615], [5.757, 1.38, 6.775], [9.841, 9.913, 9.991], [10.267, 6.33, 7.816], [8.688, 3.369, 11.469], [6.161, 8.542, 8.118], [0.676, 4.146, 8.62], [6.376, 7.501, 13.693], [8.3, 8.687, 6.448], [2.06, 7.514, 8.601], [2.782, 2.344, 6.384], [3.417, 0.534, 9.74], [6.246, 7.569, 5.675], [6.214, 5.723, 7.583], [9.195, 8.65, 10.84], [0.95, 9.924, 10.02], [9.38, 4.821, 11.488], [2.756, 3.814, 5.696], [6.211, 10.37, 6.301], [6.095, 3.323, 12.913], [10.495, 1.789, 7.936], [9.468, 9.701, 8.454], [2.093, 6.323, 6.291], [4.251, 1.66, 6.162], [5.581, 9.804, 10.118], [1.137, 2.269, 10.332], [6.527, 7.442, 10.751], [6.706, 8.83, 6.621], [8.045, 3.649, 6.317], [2.402, 10.17, 10.709], [7.576, 1.248, 12.573], [3.29, 5.213, 6.279], [6.971, 9.824, 15.14], [0.385, 4.792, 12.051], [4.456, 7.114, 9.312], [6.002, 1.732, 12.458], [5.441, 4.827, 10.057], [8.259, 7.804, 15.787], [8.553, 6.12, 12.209], [1.117, 7.121, 7.33], [6.625, 3.642, 14.461], [1.428, 1.684, 5.736], [7.371, 4.934, 5.488], [9.78, 4.975, 8.582], [1.429, 6.053, 12.232], [6.162, 5.963, 5.977], [6.855, 2.518, 6.34], [9.676, 9.382, 6.884], [8.59, 4.231, 7.756], [10.389, 1.69, 6.304], [5.767, 8.268, 9.644], [3.717, 4.89, 7.809], [0.492, 8.458, 6.638], [7.423, 8.406, 14.436], [9.258, 5.417, 10.008], [5.029, 0.788, 9.725], [9.324, 7.663, 12.102], [3.676, 9.103, 23.54], [1.695, 10.247, 15.929], [8.447, 8.304, 18.635], [3.672, 5.381, 19.902], [1.927, 2.702, 23.109], [1.928, 7.951, 23.107], [8.908, 5.135, 15.922], [7.179, 6.662, 23.476], [10.341, 2.685, 19.282], [3.676, 5.287, 22.009], [5.428, 7.95, 23.108], [6.488, 2.374, 15.454], [2.122, 3.034, 18.325], [2.488, 3.063, 12.993], [7.248, 5.504, 19.802], [0.181, 0.038, 22.009], [0.269, 5.642, 19.861], [1.702, 5.844, 17.655], [0.175, 3.853, 23.533], [5.426, 9.418, 21.72], [1.73, 1.289, 19.368], [6.229, 4.274, 18.558], [2.368, 6.638, 19.39], [7.439, 9.336, 17.292], [5.234, 0.721, 15.495], [7.107, 5.082, 16.899], [0.178, 6.663, 23.476], [3.679, 1.413, 23.482], [1.928, 4.166, 21.718], [5.491, 1.109, 19.331], [2.034, 6.211, 15.544], [8.93, 9.421, 21.716], [1.93, 1.44, 21.528], [8.931, 6.692, 21.522], [8.927, 2.7, 23.102], [0.178, 9.105, 23.534], [8.865, 1.276, 19.314], [7.175, 3.851, 23.529], [5.424, 1.438, 21.522], [7.179, 1.411, 23.473], [8.872, 6.603, 19.433], [0.447, 4.234, 18.181], [5.427, 6.689, 21.524], [0.079, 0.202, 19.911], [5.426, 2.701, 23.103], [8.927, 4.17, 21.714], [8.933, 1.442, 21.52], [0.177, 5.286, 22.007], [1.93, 6.688, 21.524], [7.178, 0.035, 22.007], [1.639, 0.176, 17.756], [3.678, 3.854, 23.535], [3.258, 8.132, 18.529], [7.176, 5.287, 22.007], [3.678, 0.036, 22.013], [2.345, 4.22, 15.834], [4.791, 2.768, 18.533], [10.346, 6.265, 15.062], [5.929, 7.819, 17.0], [3.735, 9.807, 15.838], [1.93, 9.415, 21.716], [8.929, 7.953, 23.104], [7.211, 0.099, 19.861], [3.677, 6.662, 23.479], [0.178, 1.412, 23.479], [5.425, 4.168, 21.713], [3.624, 0.491, 19.824], [7.178, 9.103, 23.533], [3.861, 6.945, 15.765], [1.395, 8.193, 15.775], [9.463, 5.685, 17.777], [7.257, 2.614, 19.066], [8.244, 3.886, 14.429], [3.776, 2.083, 15.888], [10.16, 9.98, 15.363], [2.19, 0.284, 12.161], [4.142, 8.37, 16.984], [3.544, 3.464, 17.221], [2.424, 2.777, 14.726], [10.094, 8.142, 15.218], [6.137, 5.872, 12.13], [1.409, 1.948, 12.112], [5.843, 5.07, 14.568], [1.126, 1.554, 15.21], [5.151, 0.875, 13.504], [9.931, 3.516, 16.508], [9.428, 1.567, 15.308], [5.789, 0.103, 17.51], [8.628, 0.555, 17.396], [5.517, 6.082, 16.136], [10.143, 1.721, 12.897], [4.679, 4.92, 17.344]]}, "structure_after_r2SCAN": {"cell_angstrom": [10.5, 10.5, 29.0], "elements": "O O O O O O O O O Si O O Si Si O Si Si Si O O O O O O O Si O O O O O Si O O O O O O O O O O Si Si Si O Si O O O Si O O O Si Si O O Si Si Si O Si O Si Si O O Si O Si Si O Hf O O Hf Hf Hf O O Hf Hf O O O O Hf O O O O Hf Hf Hf Hf Hf O O O O Hf Hf O O O Hf O Hf O O O Hf Hf O O Hf O O Hf O Hf O O O Hf Hf O O O O O O Hf O O O O O O O O O O O O O O Ga Ga Ga Ga Sm Ga O O O O Sm O O Ga O O", "tags": "01101110110101000101001000100111001000011100110111111101000100000100111121112212122111121122111111222112222212221121222222121221111122122212111111111111111111111111", "positions_angstrom": [[2.528, 2.356, 8.003], [3.128, 8.653, 10.782], [9.306, 0.828, 10.486], [9.384, 2.866, 5.73], [2.523, 6.164, 13.416], [2.425, 6.124, 10.818], [8.867, 8.522, 13.392], [5.701, 1.542, 8.388], [5.597, 1.734, 10.91], [2.947, 7.33, 9.897], [9.777, 0.232, 6.0], [0.494, 7.397, 12.186], [1.121, 2.605, 8.777], [9.103, 1.815, 11.744], [4.651, 5.591, 5.46], [5.046, 5.304, 8.615], [5.757, 1.38, 6.775], [9.911, 9.915, 9.972], [10.267, 6.33, 7.816], [8.815, 3.402, 11.389], [6.161, 8.542, 8.118], [0.676, 4.146, 8.62], [6.726, 7.303, 14.256], [8.3, 8.687, 6.448], [2.06, 7.514, 8.601], [2.782, 2.344, 6.384], [3.471, 0.528, 9.725], [6.246, 7.569, 5.675], [6.214, 5.723, 7.583], [9.251, 8.675, 10.817], [1.021, 9.899, 9.994], [9.466, 4.872, 11.505], [2.756, 3.814, 5.696], [6.211, 10.37, 6.301], [6.34, 3.318, 12.791], [10.495, 1.789, 7.936], [9.468, 9.701, 8.454], [2.093, 6.323, 6.291], [4.251, 1.66, 6.162], [5.629, 9.8, 10.12], [1.195, 2.273, 10.322], [6.506, 7.447, 10.797], [6.706, 8.83, 6.621], [8.045, 3.649, 6.317], [2.465, 10.16, 10.697], [7.775, 1.246, 12.486], [3.29, 5.213, 6.279], [7.266, 9.952, 15.138], [0.469, 4.838, 12.088], [4.489, 7.075, 9.279], [6.206, 1.721, 12.388], [5.454, 4.774, 10.034], [8.718, 8.083, 15.915], [8.642, 6.18, 12.187], [1.117, 7.121, 7.33], [6.882, 3.714, 14.332], [1.428, 1.684, 5.736], [7.371, 4.934, 5.488], [9.78, 4.975, 8.582], [1.52, 6.105, 12.196], [6.162, 5.963, 5.977], [6.855, 2.518, 6.34], [9.676, 9.382, 6.884], [8.59, 4.231, 7.756], [10.389, 1.69, 6.304], [5.791, 8.264, 9.653], [3.717, 4.89, 7.809], [0.492, 8.458, 6.638], [7.742, 8.483, 14.612], [9.314, 5.452, 10.013], [5.075, 0.784, 9.727], [9.402, 7.707, 12.094], [4.084, 9.261, 23.358], [2.1, 10.436, 15.716], [8.902, 8.455, 18.642], [4.071, 5.541, 19.716], [2.335, 2.86, 22.928], [2.336, 8.109, 22.926], [9.273, 5.284, 15.71], [7.587, 6.82, 23.294], [10.729, 2.869, 19.059], [4.084, 5.445, 21.827], [5.835, 8.108, 22.926], [7.004, 2.413, 15.279], [2.541, 3.232, 18.158], [2.786, 3.175, 12.795], [7.643, 5.653, 19.618], [0.588, 0.195, 21.827], [0.686, 5.767, 19.667], [2.076, 6.014, 17.481], [0.583, 4.011, 23.351], [5.834, 9.575, 21.538], [2.14, 1.479, 19.175], [6.604, 4.509, 18.331], [2.736, 6.777, 19.239], [7.756, 9.508, 17.436], [5.6, 0.846, 15.447], [7.462, 5.269, 16.624], [0.586, 6.821, 23.294], [4.086, 1.571, 23.3], [2.336, 4.324, 21.536], [5.886, 1.374, 19.182], [2.408, 6.412, 15.433], [9.337, 9.579, 21.534], [2.337, 1.598, 21.346], [9.338, 6.85, 21.34], [9.335, 2.858, 22.921], [0.586, 9.262, 23.352], [9.274, 1.469, 19.155], [7.582, 4.009, 23.347], [5.832, 1.596, 21.34], [7.586, 1.569, 23.291], [9.296, 6.702, 19.272], [0.845, 4.377, 17.926], [5.835, 6.847, 21.342], [0.494, 0.4, 19.733], [5.833, 2.859, 22.921], [9.334, 4.328, 21.533], [9.341, 1.599, 21.338], [0.584, 5.444, 21.826], [2.338, 6.846, 21.343], [7.585, 0.193, 21.825], [1.961, 0.467, 17.508], [4.085, 4.012, 23.354], [3.57, 8.322, 18.421], [7.584, 5.444, 21.826], [4.085, 0.194, 21.832], [2.672, 4.393, 15.675], [5.194, 3.01, 18.34], [10.695, 6.479, 14.936], [6.292, 8.042, 17.02], [4.109, 9.961, 15.742], [2.338, 9.573, 21.534], [9.336, 8.111, 22.922], [7.604, 0.233, 19.62], [4.085, 6.819, 23.298], [0.585, 1.57, 23.298], [5.833, 4.326, 21.532], [4.022, 0.711, 19.63], [7.586, 9.26, 23.351], [4.217, 7.172, 15.598], [1.779, 8.362, 15.814], [9.81, 5.782, 17.586], [7.648, 2.81, 18.878], [8.422, 4.218, 14.175], [4.223, 2.324, 15.72], [10.609, 10.104, 15.052], [2.295, 0.3, 12.141], [4.503, 8.522, 16.909], [3.943, 3.721, 17.045], [2.836, 2.955, 14.557], [10.49, 8.313, 15.303], [6.103, 5.706, 12.097], [1.608, 2.017, 12.098], [5.836, 4.938, 14.461], [1.539, 1.698, 14.934], [5.368, 0.897, 13.455], [10.295, 3.669, 16.245], [9.682, 1.643, 15.167], [6.114, 0.341, 17.427], [9.032, 0.658, 17.272], [5.912, 6.317, 15.82], [10.325, 1.806, 12.795], [5.066, 5.187, 17.149]]}, "notes_on_the_results": {"known_limit": "Where our DFT code holds a lanthanide's 4f shell in the core, it uses pslibrary's PAW files with an added f projector. That projector was set by agreement with VASP, so a repeat in VASP isn't wholly independent. "}, "run_times": ["melt and quench of 2 cells with the learned potential PET-MAD, 64 runs (164 atoms): 2,119 to 5,181 s each on 4 vCPUs (AMD EPYC, Intel Xeon).", "r²SCAN relaxation in our DFT code, 128 runs (164 atoms): 123 to 855 s each on 16 vCPUs (AMD EPYC, Intel Xeon).", "HSE06 single point in our DFT code, 4 runs (164 atoms): 440 to 937 s each on 16 vCPUs (AMD EPYC, Intel Xeon)."]}